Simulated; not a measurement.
{"formula": "MgVB4", "space_group": "Immm", "property": "relaxed structure and formation energy", "method": {"name": "r²SCAN", "program": "dft", "known_error": "On magnetic metals in our tests, it missed measured formation enthalpies by 0.08 eV per atom and volumes by 2% on average. Its competing phases and elements may have used any of our builds. Put on one zero, their energies agreed within 0.13 meV per atom in nine of ten, but about one magnetic run in fifty ended in another state."}, "notes": ["A learned potential took the relaxation's first steps, and DFT finished it. No distortion of lower symmetry was looked for, except any that an order of spins or orbitals brings, so the crystal may be unstable against one.", "The hull is built from a list of measured and predicted phases of these elements, in the same method. Most of those were relaxed by a learned potential and then loosely by DFT, which in a few left the potential's cell as it was.", "In our tests the cohesive energies of 22 transition metals missed by 0.4 eV per atom on average, and a compound carries its elements' errors in proportion.", "The states at the Fermi level are averaged over about 0.1 eV.", "The formation energy is relative to hcp Mg, bcc V and α-rhombohedral B.", "r²SCAN can give a metal moments that are too large, or that the real one lacks, and can choose the wrong order."], "caution": "Some of these results are doubtful; see the notes after them.", "values": {"formation_energy_eV_per_atom": -0.454, "energy_above_hull_meV_per_atom": 41, "cohesive_energy_eV_per_atom": 5.65, "band_gap_eV": 0.0, "states_at_fermi_level_per_eV_per_atom": 0.08, "unenhanced_sommerfeld_coefficient_mJ_per_K2_per_mol_of_atoms": 0.2, "density_g_per_cm3": 3.81, "volume_Å3_per_atom": 8.61, "magnetic_order": "antiferromagnetic", "kind_of_order_is_decided_in_this_method": true, "net_moment_μB_per_formula_unit": 0.0, "dimensions_of_bonding": 3, "is_polar": false, "nearest_neighbours_Å": {"B–B": 1.72, "V–B": 2.38, "Mg–B": 2.4}, "neighbours": {"Mg": "12 B at 2.40 Å", "V": "12 B (8 at 2.38 and 4 at 2.42 Å) and 2 V at 3.00 Å", "B": "3 B (1 at 1.72 and 2 at 1.75 Å), 3 V (2 at 2.38 and 1 at 2.42 Å) and 3 Mg at 2.40 Å"}, "shortest_distances_of_other_pairs_Å": {"Mg–Mg": 3.0, "Mg–V": 3.02}, "lowest_mixture_of_other_formulas": [{"formula": "MgV2B6", "space_group": "R-3m", "share_of_atoms": 0.75, "formation_energy_eV_per_atom": -0.599, "structure_is_from": "our own calculations"}, {"formula": "MgB2", "space_group": "P6/mmm", "share_of_atoms": 0.25, "formation_energy_eV_per_atom": -0.182, "structure_is_from": "the Materials Project"}], "energy_above_that_mixture_meV_per_atom": 41}, "structure": {"cell": {"a": 2.999, "b": 5.233, "c": 6.58}, "sites": [["Mg", "2a", 0, 0, 0], ["V", "2c", 0.5, 0.5, 0], ["B", "8l", 0, 0.3358, 0.2477]], "relaxed_in": "r²SCAN", "before_relaxation": {"source": "a calculated one from the Open Quantum Materials Database", "space_group": "Immm", "cell": {"a": 2.995, "b": 5.233, "c": 6.484}, "sites": [["Mg", "2a", 0, 0, 0], ["V", "2c", 0.5, 0.5, 0], ["B", "8l", 0, 0.3362, 0.2477]]}}, "notes_on_the_results": {"notes": ["Another structure of this formula, one from OQMD in space group P6/mmm, lies 26 meV per atom below the crystal. That structure has a formation energy of −0.480 eV per atom and 8.7 Å³ per atom, and is listed with 6 atoms in its primitive cell. On its own mesh of k-points, that structure's gap is zero in r²SCAN.", "It has no gap, as the valence and conduction bands overlap, by at least 0.65 eV."]}, "run_times": {"relaxation_and_ground_state": ["The learned potential PET-OMat, first guess at the structure, which DFT may not use (6 atoms): 10 s on 4 vCPUs (AMD EPYC).", "r²SCAN single point, 12 runs: from 6 s (6 atoms, 192 k-points, spin-polarised) to 48 s (6 atoms, 1,728 k-points, spin-polarised) on 4 vCPUs (Intel Xeon), summing to 3.1 min.", "r²SCAN single point, 9 runs (spin-polarised): from 7 s (12 atoms, 384 k-points, light settings) to 20 s (24 atoms, 180 k-points, light settings) on 16 vCPUs, summing to 98 s.", "r²SCAN relaxation, 5 runs (spin-polarised): from 7 s (6 atoms, 800 k-points, 9 steps) to 24 s (24 atoms, 240 k-points, 6 steps) on 16 vCPUs, summing to 81 s.", "r²SCAN single point with band energies, 4 runs (24 atoms, 576 k-points, spin-polarised): from 14 s (bands at 10 k-points) to 44 s (bands at 611 k-points) on 16 vCPUs, summing to 1.8 min.", "Together these used 89 vCPU-minutes."]}}